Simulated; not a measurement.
{"formula": "Zn2PI", "space_group": "I-42d", "property": "refractive index and optical absorption", "method": {"name": "r²SCAN+rVV10 by independent particles, moved to HSE06's gap, without excitons, local fields, phonons or spin–orbit coupling", "program": "dft", "known_error": "In our tests on 54 crystals with direct gaps over 1.2 eV, it missed the refractive index measured below the gap by 3% on average, while Abbe numbers were about a quarter too high, and absorption near the edge was often only half the measured."}, "notes": ["If p, d or f levels of I form a band edge, spin–orbit coupling mixes them, which can shrink the spread between polarisations.", "The onsets share the error of HSE06's gap. In our tests on 150 semiconductors to which it gave 1 to 4 eV, HSE06 missed the measured gap by 0.3 eV on average, and was up to about 1 eV too narrow in ionic ones.", "The remaining notes are on the crystal's structure and ground state.", "The gap in r²SCAN+rVV10 is typically 20 to 30% too narrow, by our tests.", "With spin–orbit coupling a gap in r²SCAN+rVV10 is usually too narrow, so it needn't be nearer the real one than the gap without."], "caution": "Some of these results are doubtful; see the notes after them.", "values": {"refractive_index_at_long_wavelengths": 2.52, "electronic_permittivity": 6.38, "refractive_index_at_589_nm": 2.7, "refractive_index_at_589_nm_by_polarisation": {"across c": 2.71, "along c": 2.68}, "birefringence_at_long_wavelengths": 0.021, "birefringence_at_589_nm": 0.028, "abbe_number": 11, "onset_of_direct_absorption_at_1_per_μm_eV": 2.95, "onset_above_band_gap_eV": 0.05, "onset_of_direct_absorption_at_10_per_μm_eV": 3.78, "direct_absorption_at_589_nm_per_μm": 0, "efficiency_of_an_ideal_solar_cell_0.5_μm_thick_by_direct_absorption_percent": 5.0}, "structure": {"cell": {"a": 5.904, "c": 11.578}, "sites": [["Zn", "8d", 0.1627, 0.25, 0.125], ["P", "4a", 0, 0, 0], ["I", "4b", 0, 0, 0.5]], "relaxed_in": "r²SCAN+rVV10", "starting_structure": "a calculated one from the Open Quantum Materials Database"}, "ground_state": {"method": "r²SCAN+rVV10", "program": "dft", "energy_above_hull_meV_per_atom": 0, "magnetic_order": "none"}, "notes_on_the_results": {"notes": ["Every transition is moved up by 0.50 eV, which makes the least direct gap 2.90 eV, as in HSE06. That is also its band gap.", "The transition across r²SCAN+rVV10's least direct gap, at Γ, is allowed: its Kane energy 2|p|²/m is 8.58 eV, as a mean over polarisations (13 across c and 0.00 along c). That is summed over the 2 transitions within about 0.03 eV of the lowest.", "Some polarisation reaches 1 per μm at 2.92 eV, and at 3.20 eV all of them do, a spread of 0.27 eV. By axis, it is first reached at 2.92 eV across c and 3.20 eV along c.", "Up to 10 eV, the mean ε₂, smoothed by 0.1 eV, has a peak of 14 at 5.6 eV.", "Sunlight (AM1.5G) offers 2.5 mA/cm² above the band gap of 2.90 eV, of which a film 500 nm thick on a mirror, with no reflection at its front, absorbs 2.1. With only the radiative loss of a perfect absorber with that gap, a film's efficiency would be 5.0%.", "Spin–orbit coupling, which is left out, narrows the least direct gap by 0.16 eV, and may move the onsets by as much. The Abbe number would be lower, with the edge so near to blue light."]}, "run_times": {"this_property": ["HSE06 single point with band energies (8 atoms, 75 k-points, bands at 3 k-points): 17 s on 16 vCPUs (Intel Xeon).", "r²SCAN+rVV10 single point with independent-particle optics (8 atoms, 75 k-points, 84 bands, k·p interpolation between the k-points): 48 s on 4 vCPUs (Intel Xeon).", "r²SCAN+rVV10 single point with independent-particle optics (8 atoms, 75 k-points, 1 k-point for the optics, 15 empty bands): 44 s on 4 vCPUs (Intel Xeon).", "Together these used 11 vCPU-minutes."]}}